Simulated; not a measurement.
{"formula": "Ba8Au3In2", "space_group": "Cmmm", "property": "Bader charges", "method": {"name": "r²SCAN, with Bader's analysis of the density", "program": "our DFT code", "known_error": "In our tests on over 100 crystals, our DFT code's and VASP's mean charges of an element differed by 0.01 e in the median, and by about 0.3 e at most, in perchlorates, where our DFT code's match a calculation with all the electrons."}, "notes": ["Sites are numbered by element in the order of the structure's list, and are given only where an element's atoms differ by 0.05 e or more.", "A Bader charge is not an oxidation state: in a salt it's usually smaller, and in an alloy it also counts how the atoms share the space.", "Our own script averages the atoms' charges, and gives any maximum of the density on a bond between two like atoms of a non-metal or metalloid to those atoms.", "Electrons between the atoms, as in an electride, count as an atom's unless the density has a maximum there.", "The values leave out spin–orbit coupling."], "structure": {"cell": {"a": 11.596, "b": 16.475, "c": 5.789}, "sites": [["Ba", "4i", 0, 0.123, 0], ["Ba", "4i", 0, 0.383, 0], ["Ba", "8q", 0.2425, 0.3801, 0.5], ["Au", "2c", 0.5, 0, 0.5], ["Au", "4g", 0.243, 0, 0], ["In", "4j", 0, 0.2451, 0.5]], "relaxed_in": "r²SCAN", "starting_structure": "a calculated one from the Alexandria database"}, "values": {"mean_charges_e": {"Ba": 1.07, "Au": -1.55, "In": -1.97}, "charges_of_unlike_sites_e": {"Ba1": 1.04, "Ba2": 1.11, "Ba3": 1.07, "Au1": -1.38, "Au2": -1.64}, "mean_basin_volumes_Å3": {"Ba": 35.5, "Au": 46.1, "In": 65.3}}, "ground_state": {"method": "r²SCAN", "program": "our DFT code", "energy_above_hull_meV_per_atom": 61, "magnetic_order": "none"}, "run_times": {"this_property": ["Our DFT code, r²SCAN single point with Bader charges (13 atoms, 180 k-points): 17 s on 16 vCPUs (AMD EPYC)."]}}